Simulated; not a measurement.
{"formula": "Zr3CoNiPdAl3", "space_group": "P-6", "property": "magnetic moments under pressure", "method": {"name": "r²SCAN, from cells of slightly less and more volume with the shape and atoms relaxed, at 0 K", "program": "dft", "known_error": "In our tests of r²SCAN on three strongly magnetic metals, the net moment's fall with pressure was within 12% of the measured one in two of them, but three times too small in YFe₂, and in 29 crystals whose d ln m/d ln V was 1 or more, another meta-GGA found no magnetic order in half, and typically differed by a factor of two in the rest."}, "notes": ["The remaining notes are on the crystal's structure and ground state.", "r²SCAN can give a metal moments that are too large, or that the real one lacks, and can choose the wrong order."], "caution": "Some of these results are doubtful; see the notes after them.", "structure": {"cell": {"a": 7.071, "c": 3.405}, "sites": [["Zr", "3j", 0.3138, 0.0627, 0], ["Co", "1b", 0, 0, 0.5], ["Ni", "1c", "1/3", "2/3", 0], ["Pd", "1f", "2/3", "1/3", 0.5], ["Al", "3k", 0.0846, 0.6632, 0.5]], "relaxed_in": "r²SCAN", "starting_structure": "a calculated one from the Open Quantum Materials Database"}, "values": {"log_moment_slope_with_log_volume": 5.26, "hydrostatic_bulk_modulus_GPa": 145}, "ground_state": {"method": "r²SCAN", "program": "dft", "energy_above_hull_meV_per_atom": 0, "magnetic_order": "antiferromagnetic"}, "notes_on_the_results": {"notes": ["Those differ slightly, which adds to the error of any difference between the runs, and can by itself fail a check.", "With 2% less and more volume (steps of 0.02 in ln V), and the shape and atoms relaxed, in the same magnetic order, the pressure changes by +3.01 and −2.77 GPa, which is a bulk modulus of 145 GPa. Each 1% of volume changes a by 0.32% and c by 0.35%.", "The integral of the spin density's size, which is 0.13 μB per atom, changes by −10.58% when squeezed and by +10.45% when stretched, so d ln m/d ln V is 5.26.", "The remaining notes are on the crystal's structure and ground state.", "In its magnetic order, a distortion shifts atoms by up to 0.02 Å, which is averaged out in the structure that is given."]}, "run_times": {"this_property": ["r²SCAN relaxation in a fixed cell, 14 runs (36 atoms, 150 k-points, spin-polarised): from 28 min (4 steps) to 1.9 h (6 steps) on 16 vCPUs (AMD EPYC), summing to 15 h.", "r²SCAN relaxation in a fixed cell (36 atoms, 150 k-points, spin-polarised, 1 step): 6.0 min on 16 vCPUs (AMD EPYC).", "Together these used 236 vCPU-hours."]}}